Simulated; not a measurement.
{"formula": "Ga2O(PO4)", "space_group": "P-1", "property": "electric field gradients and quadrupole couplings", "method": {"name": "r²SCAN", "program": "dft", "known_error": "In our tests on 74 crystals, 83 quadrupole couplings of various elements lay typically 10% from the measured ones, and within 25% four times in five, though small ones can be far off."}, "notes": ["The gradients are for atoms at rest. Vzz is the tensor's principal value of largest size. A coupling is the size of eQVzz/h, for the isotope's tabulated quadrupole moment Q (Stone, IAEA, INDC(NDS)-0833, 2021). A site's number counts its element's sites in the structure's order.", "The remaining notes are on the crystal's structure and ground state.", "The gap in r²SCAN is typically 20 to 30% too narrow, by our tests."], "caution": "Some of these results are doubtful; see the notes after them.", "values": {"sites": {"Ga1": {"Vzz_1e21_V_per_m2": 13.0, "asymmetry": 0.83, "Vzz_axis": "at 90° to its shortest bond (to O)", "isotope": "69Ga", "quadrupole_coupling_size_MHz": 53.8, "highest_NQR_line_MHz": 29.8}, "Ga2": {"Vzz_1e21_V_per_m2": 12.3, "asymmetry": 0.29, "Vzz_axis": "at 88° to its shortest bond (to O)", "isotope": "69Ga", "quadrupole_coupling_size_MHz": 50.9, "highest_NQR_line_MHz": 25.8}, "P": {"Vzz_1e21_V_per_m2": 1.85, "asymmetry": 0.9}, "O1": {"Vzz_1e21_V_per_m2": 10.9, "asymmetry": 0.34, "isotope": "17O", "quadrupole_coupling_size_MHz": 6.76, "highest_NQR_line_MHz": 1.99}, "O2": {"Vzz_1e21_V_per_m2": -9.6, "asymmetry": 0.91, "isotope": "17O", "quadrupole_coupling_size_MHz": 5.94, "highest_NQR_line_MHz": 1.59}, "O3": {"Vzz_1e21_V_per_m2": -9.27, "asymmetry": 0.59, "isotope": "17O", "quadrupole_coupling_size_MHz": 5.74, "highest_NQR_line_MHz": 1.62}, "O4": {"Vzz_1e21_V_per_m2": 10.5, "asymmetry": 0.5, "isotope": "17O", "quadrupole_coupling_size_MHz": 6.5, "highest_NQR_line_MHz": 1.87}, "O5": {"Vzz_1e21_V_per_m2": -9.25, "asymmetry": 0.94, "isotope": "17O", "quadrupole_coupling_size_MHz": 5.72, "highest_NQR_line_MHz": 1.53}}}, "structure": {"cell": {"a": 4.699, "b": 6.376, "c": 6.627, "alpha": 110.16, "beta": 105.3, "gamma": 101.5}, "sites": [["Ga", "2i", 0.0584, 0.3175, 0.4823], ["Ga", "2i", 0.3523, 0.8696, 0.2526], ["P", "2i", 0.3384, 0.317, 0.1115], ["O", "2i", 0.0765, 0.3031, 0.9129], ["O", "2i", 0.217, 0.1749, 0.2402], ["O", "2i", 0.2519, 0.9234, 0.5308], ["O", "2i", 0.4173, 0.7772, 0.9646], ["O", "2i", 0.4968, 0.582, 0.2894]], "relaxed_in": "r²SCAN", "starting_structure": "a guess, made by putting other elements into another crystal's structure, and relaxing or resizing it with learned potentials"}, "ground_state": {"method": "r²SCAN", "program": "dft", "energy_above_hull_meV_per_atom": 62, "magnetic_order": "none"}, "notes_on_the_results": {"notes": ["By Löwdin's projections, Ga1's p orbital along the axis of Vzz holds 0.32 electrons, and the two across it 0.51 each on average; Ga2's p orbital along the axis of Vzz holds 0.39 electrons, and the two across it 0.43 each on average. These counts move charge from anions to cations, so they compare only between sites with like neighbours, and to about 0.03 electron. In our tests an imbalance of under 0.2 electron followed the gradient poorly.", "Where the asymmetry is near 1, Vzz's sign and axis say little."]}, "run_times": {"this_property": ["r²SCAN single point with electric field gradients (16 atoms, 240 k-points): 9 s on 16 vCPUs (AMD EPYC).", "r²SCAN single point (16 atoms, 240 k-points): 13 s on 16 vCPUs (AMD EPYC).", "Together these used 5.9 vCPU-minutes."]}}